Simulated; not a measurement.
{"formula": "Na4AgPd3O8", "space_group": "C2/m", "property": "band gap", "method": {"name": "HSE06, without phonons or spin–orbit coupling", "program": "dft", "known_error": "We have no test on such magnets, and in our tests on 44 magnetic insulators of 3d metals HSE06 missed the measured gap by 0.7 eV on average."}, "notes": ["The remaining notes are on the crystal's structure and ground state.", "r²SCAN can choose the wrong magnetic order, or give one to a crystal that really has none."], "structure": {"cell": {"a": 11.608, "b": 6.087, "c": 6.059, "beta": 116.93}, "sites": [["Na", "2a", 0, 0, 0], ["Na", "2b", 0, 0.5, 0], ["Na", "4f", 0.25, 0.25, 0.5], ["Ag", "2c", 0, 0, 0.5], ["Pd", "2d", 0, 0.5, 0.5], ["Pd", "4e", 0.25, 0.25, 0], ["O", "4i", 0.2162, 0, 0.1839], ["O", "4i", 0.272, 0, 0.8017], ["O", "8j", 0.0576, 0.263, 0.7634]], "relaxed_in": "r²SCAN", "starting_structure": "a calculated one from the Alexandria database"}, "values": {"band_gap_eV": 2.02, "gap_type": null, "least_direct_gap_eV": null, "sizes_of_the_largest_moments_within_atomic_spheres_μB": {"Ag": 0.46, "O": 0.13}}, "ground_state": {"method": "r²SCAN", "program": "dft", "energy_above_hull_meV_per_atom": 39, "band_gap_eV": 0.7, "magnetic_order": "antiferromagnetic"}, "notes_on_the_results": {"notes": ["Whether the gap is direct is left open, since the calculated cell, of 32 atoms, is nearly 4 copies of a smaller one, whose bands it folds together."]}, "run_times": {"this_property": ["HSE06 single point with band energies (32 atoms, 24 k-points, bands at 6 k-points, spin-polarised): 4.5 min on 16 vCPUs (Intel Xeon)."]}}